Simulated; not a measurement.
{"formula": "Hf4Zr3N8", "space_group": "C2/m", "property": "relaxed structure and formation energy", "method": {"name": "r²SCAN", "program": "dft", "known_error": "On compounds other than oxides and halides in our tests, it missed measured formation enthalpies by 0.06 eV per atom and volumes by 1.6% on average. Its competing phases and elements may have used any of our builds. Put on one zero, their energies agreed within 0.13 meV per atom in nine of ten, but about one magnetic run in fifty ended in another state."}, "notes": ["A learned potential took the relaxation's first steps, and DFT finished it. No distortion of lower symmetry was looked for, except any that an order of spins or orbitals brings, so the crystal may be unstable against one.", "The values with spin–orbit coupling rest on a further run, with no atom moved. All the others leave it out.", "The hull is built from a list of measured and predicted phases of these elements, in the same method. Most of those were relaxed by a learned potential and then loosely by DFT, which in a few left the potential's cell as it was.", "In our tests the cohesive energies of 22 transition metals missed by 0.4 eV per atom on average, and a compound carries its elements' errors in proportion.", "The states at the Fermi level are averaged over about 0.1 eV.", "A label such as Hf1 counts that element's sites, in the structure's order.", "The formation energy is relative to hcp Hf, ω-Zr (lower in r²SCAN than its usual form) and N₂ molecules.", "Our list of phases has no other structure of this formula, so none was compared."], "structure": {"cell": {"a": 9.056, "b": 9.059, "c": 6.398, "beta": 134.91}, "sites": [["Hf", "2a", 0, 0, 0], ["Hf", "2c", 0, 0, 0.5], ["Hf", "4e", 0.25, 0.25, 0], ["Zr", "2d", 0, 0.5, 0.5], ["Zr", "4f", 0.25, 0.25, 0.5], ["N", "4g", 0, 0.2399, 0], ["N", "4h", 0, 0.2471, 0.5], ["N", "4i", 0.2369, 0, 0.4785], ["N", "4i", 0.2381, 0, 0.9957]], "relaxed_in": "r²SCAN", "before_relaxation": {"source": "a calculated one from the Alexandria database", "space_group": "C2/m", "cell": {"a": 9.095, "b": 9.098, "c": 6.426, "beta": 134.91}, "sites": [["Hf", "2a", 0, 0, 0], ["Hf", "2c", 0, 0, 0.5], ["Hf", "4e", 0.25, 0.25, 0], ["Zr", "2d", 0, 0.5, 0.5], ["Zr", "4f", 0.25, 0.25, 0.5], ["N", "4g", 0, 0.2403, 0], ["N", "4h", 0, 0.2457, 0.5], ["N", "4i", 0.2361, 0, 0.4794], ["N", "4i", 0.2373, 0, 0.9935]]}}, "values": {"formation_energy_eV_per_atom": -1.888, "energy_above_hull_meV_per_atom": 32, "cohesive_energy_eV_per_atom": 7.28, "band_gap_eV": 0.0, "states_at_fermi_level_per_eV_per_atom": 0.21, "unenhanced_sommerfeld_coefficient_mJ_per_K2_per_mol_of_atoms": 0.48, "density_g_per_cm3": 9.83, "volume_Å3_per_atom": 12.39, "magnetic_order": "none", "formation_energy_with_spin_orbit_eV_per_atom": -1.886, "band_gap_with_spin_orbit_eV": 0.0, "states_at_fermi_level_with_spin_orbit_per_eV_per_atom": 0.21, "dimensions_of_bonding": 3, "is_polar": false, "nearest_neighbours_Å": {"Hf–N": 2.17, "Zr–N": 2.26}, "neighbours": {"Hf1": "6 N (4 at 2.17 and 2 at 2.18 Å), 6 Hf at 3.20 Å and 6 Zr (4 at 3.20 and 2 at 3.21 Å) [HfN₆ octahedron]", "Hf2": "6 N (4 at 2.24 and 2 at 2.25 Å), 6 Hf at 3.20 Å and 4 Zr at 3.20 Å [HfN₆ octahedron, angles 85 to 95°]", "Hf3": "6 N at 2.27 Å, 6 Zr (4 at 3.20 and 2 at 3.21 Å) and 4 Hf at 3.20 Å [HfN₆ octahedron, angles 85 to 95°]", "Zr1": "6 N at 2.29 Å, 4 Zr at 3.20 Å and 6 Hf (4 at 3.20 and 2 at 3.21 Å) [ZrN₆ octahedron, angles 85 to 95°]", "Zr2": "6 N (2 at 2.26 and 4 at 2.27 Å), 8 Hf (6 at 3.20 and 2 at 3.21 Å) and 2 Zr at 3.20 Å [ZrN₆ octahedron, angles 85 to 95°]", "N1": "3 Hf (1 at 2.17 and 2 at 2.27 Å) and 2 Zr at 2.27 Å", "N2": "3 Hf (1 at 2.24 and 2 at 2.27 Å) and 3 Zr (2 at 2.26 and 1 at 2.29 Å)", "N3": "2 Hf at 2.17 and 2.24 Å and 3 Zr (2 at 2.27 and 1 at 2.29 Å)", "N4": "4 Hf (1 at 2.18, 1 at 2.25 and 2 at 2.27 Å) and 1 Zr at 2.29 Å"}, "lowest_mixture_of_other_formulas": [{"formula": "Hf3N4", "space_group": "Pnma", "share_of_atoms": 0.467, "formation_energy_eV_per_atom": -1.873, "structure_is_from": "the Materials Project"}, {"formula": "ZrN", "space_group": "P6_3/mmc", "share_of_atoms": 0.267, "formation_energy_eV_per_atom": -1.953, "structure_is_from": "our own calculations"}, {"formula": "HfZrN2", "space_group": "P6_3/mmc", "share_of_atoms": 0.267, "formation_energy_eV_per_atom": -1.97, "structure_is_from": "Alexandria"}], "energy_above_that_mixture_meV_per_atom": 32}, "notes_on_the_results": {"notes": ["Through its 6 N, Hf1 shares edges with 6 Hf and 6 Zr. Through its 6 N, Hf2 shares edges with 6 Hf and 4 Zr, and corners with 6 Zr. Through its 6 N, Hf3 shares edges with 4 Hf and 6 Zr, and corners with 6 Hf (Hf–N–Hf 175 to 179°). Through its 6 N, Zr1 shares edges with 6 Hf and 4 Zr, and corners with 6 Hf. Through its 6 N, Zr2 shares edges with 8 Hf and 2 Zr, and corners with 6 Zr (Zr–N–Zr 175 to 179°).", "The ZrN in the mixture lies 16 meV per atom below a measured form, which is in space group Fm-3m (COD 1538058).", "The relaxed crystal is itself among the listed phases, one from Alexandria.", "No lower state came from starting with parallel spins."]}, "run_times": {"relaxation_and_ground_state": ["The learned potential PET-MAD, first guess at the structure, which DFT may not use (15 atoms): 12 s on 4 vCPUs (AMD EPYC).", "r²SCAN single point, 5 runs (15 atoms): from 11 s (48 k-points, spin-polarised) to 89 s (192 k-points, spin-polarised, light settings) on 4 vCPUs, summing to 2.9 min.", "r²SCAN relaxation (15 atoms, 192 k-points, 5 steps): 4 s on one H100 GPU.", "r²SCAN relaxation (15 atoms, 8×8×8 k-mesh, 4 steps): 15 s on 16 vCPUs (AMD EPYC).", "r²SCAN single point with band energies (15 atoms, 6×6×6 k-mesh, bands at 326 k-points): 3 s on one H100 GPU.", "r²SCAN single point with density of states (15 atoms, 5×5×5 k-mesh, 10×10×10 k-mesh for the density of states): 43 s on 4 vCPUs (Intel Xeon 6975P-C).", "r²SCAN+SOC single point with density of states (15 atoms, 5×5×5 k-mesh, 10×10×10 k-mesh for the density of states): 5 s on one H100 GPU.", "Together these used 19 vCPU-minutes and 12 s of an H100."]}}